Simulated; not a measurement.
{"formula": "K3Nd2YSe6", "space_group": "C2/m", "property": "relaxed structure and formation energy", "method": {"name": "r²SCAN+rVV10", "program": "our DFT code"}, "notes": ["A learned potential took the relaxation's first steps, and DFT finished it. No distortion of lower symmetry was looked for, except any that an order of spins or orbitals brings, so the crystal may be unstable against one.", "The hull is built from a list of measured and predicted phases of these elements, in the same method. Most of those were relaxed by a learned potential and then loosely by DFT, which in a few left the potential's cell as it was.", "A label such as K1 counts that element's sites, in the structure's order.", "The formation energy is relative to bcc K, double hcp Nd, hcp Y (ferromagnetic in r²SCAN+rVV10, unlike the real metal; the moments lower that metal by about 40 meV per Y atom) and trigonal Se.", "Our list of phases has no other structure of this formula, so none was compared.", "Nd is calculated as trivalent, with its 4f electrons held in the core, so their moment and levels are left out. Its PAW file is pslibrary's, regenerated with an added f projector that was set by agreement with VASP.", "Holding 4f in the core leaves false steps in formation energy from one lanthanide to the next. The energy above the hull mostly cancels these steps. A frozen 4f shell overstates the lanthanides' contraction. In our r²SCAN tests against measured cells, insulators' volumes were typically 2% too large with Pr or Nd and 1 to 2% too small with Dy to Tm, against 0.5% too large with Y, La or Lu.", "The gap in r²SCAN+rVV10 is usually too narrow, but the 4f levels that are left out, above all Pr's and Tb's, can really lie inside a wide gap, and make the real one narrower still."], "values": {"formation_energy_eV_per_atom": -2.041, "energy_above_hull_meV_per_atom": 3, "band_gap_eV": 2.19, "gap_is_direct": false, "least_direct_gap_eV": 2.61, "density_g_per_cm3": 4.49, "volume_Å3_per_atom": 29.84, "magnetic_order_without_4f_moments": "none", "dimensions_of_bonding": 3, "is_polar": false, "nearest_neighbours_Å": {"Y–Se": 2.89, "Nd–Se": 2.96, "K–Se": 3.27}, "neighbours": {"K1": "6 Se (4 at 3.27 and 2 at 3.33 Å) [KSe₆ octahedron, angles 79 to 101°]", "K2": "6 Se (2 at 3.27, 2 at 3.28 and 2 at 3.32 Å) [KSe₆ octahedron, angles 79 to 100°]", "Nd": "6 Se (4 at 2.96 and 2 at 2.97 Å) [NdSe₆ octahedron, angles 85 to 93°]", "Y": "6 Se at 2.89 Å [YSe₆ octahedron]", "Se1": "1 Y at 2.89 Å, 2 Nd at 2.96 Å and 3 K (2 at 3.28 and 1 at 3.33 Å)", "Se2": "1 Y at 2.89 Å, 2 Nd at 2.96 and 2.97 Å and 3 K (2 at 3.27 and 1 at 3.32 Å)"}, "lowest_mixture_of_other_formulas": [{"formula": "KNdSe2", "space_group": "R-3m", "share_of_atoms": 0.667, "formation_energy_eV_per_atom": -2.036, "structure_is_by_analogy": true}, {"formula": "KYSe2", "space_group": "R-3m", "share_of_atoms": 0.333, "formation_energy_eV_per_atom": -2.06, "structure_is_by_analogy": true}], "energy_above_that_mixture_meV_per_atom": 3}, "structure": {"cell": {"a": 7.393, "b": 12.805, "c": 7.957, "beta": 108.06}, "sites": [["K", "2a", 0, 0, 0], ["K", "4g", 0, 0.3318, 0], ["Nd", "4h", 0, 0.1665, 0.5], ["Y", "2d", 0, 0.5, 0.5], ["Se", "4i", 0.2452, 0, 0.7124], ["Se", "8j", 0.2336, 0.3371, 0.7121]], "relaxed_in": "r²SCAN+rVV10", "before_relaxation": {"source": "a calculated one from the Alexandria database", "space_group": "C2/m", "cell": {"a": 7.458, "b": 12.918, "c": 8.094, "beta": 107.9}, "sites": [["K", "2a", 0, 0, 0], ["K", "4g", 0, 0.3321, 0], ["Nd", "4h", 0, 0.1665, 0.5], ["Y", "2d", 0, 0.5, 0.5], ["Se", "4i", 0.2439, 0, 0.7093], ["Se", "8j", 0.2327, 0.337, 0.7091]]}}, "notes_on_the_results": {"notes": ["Through its 6 Se, Nd shares edges with 3 Nd and 3 Y. Through its 6 Se, Y shares edges with 6 Nd. That count leaves out K.", "No moments survive from a start with parallel spins.", "The band gap is indirect, from Γ to the zone-boundary point k = (0, 1, 0). The least direct gap lies at the zone-boundary point k = (0.5, 0.5, −0.5). Here k is in the reciprocal axes of the conventional cell."], "on_the_method": {"known_error": "On compounds with a large volume per atom in our tests, it missed measured formation enthalpies by 0.06 eV per atom and volumes by 1.7% on average. Its competing phases and elements may have used any of our builds. Put on one zero, their energies agreed within 0.13 meV per atom in nine of ten, but about one magnetic run in fifty ended in another state."}}, "run_times": {"relaxation_and_ground_state": ["The learned potential PET-OMat, first guess at the structure, which DFT may not use (12 atoms): 11 s on 4 vCPUs (AMD EPYC).", "Our DFT code, r²SCAN+rVV10 single point (12 atoms, 3×3×3 k-mesh, spin-polarised): 28 s on 4 vCPUs (Intel Xeon).", "Our DFT code, r²SCAN+rVV10 single point (12 atoms, 108 k-points): 14 s on 16 vCPUs (Intel Xeon).", "Our DFT code, r²SCAN+rVV10 relaxation (12 atoms, 3×3×3 k-mesh, 5 steps): 12 s on 16 vCPUs (Intel Xeon).", "Our DFT code, r²SCAN+rVV10 single point with band energies, 2 runs (12 atoms, 3×3×3 k-mesh): 9 s (bands at 47 k-points) and 22 s (bands at 69 k-points) on 16 vCPUs (Intel Xeon).", "Our DFT code, r²SCAN+rVV10 single point with band energies (12 atoms, 3×3×3 k-mesh, bands at 23 k-points): 15 s on 4 vCPUs (Intel Xeon).", "Together these used 19 vCPU-minutes."]}}